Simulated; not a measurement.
{"formula": "Ba4Zr3TiO12", "space_group": "P4/mmm", "property": "surface energy and band edges", "of": {"face": "(1 0 1)", "terminations": ["O (out of ZrO2), with Ba (out of BaO) at 0.51 Å, O (out of TiO2) at 1.03 Å, Ba (out of BaO) at 1.54 Å and ZrO2 at 2.03 Å beneath it as cut", "O (out of BaO), with TiO (out of TiO2) at 0.47 Å, O (out of BaO) at 0.94 Å, ZrO (out of ZrO2) at 1.46 Å and BaO at 2.00 Å beneath it as cut"]}, "method": {"name": "r²SCAN on a slab, with HSE06 for the band edges that are marked so", "program": "dft", "known_error": "In our tests on ten faces, ionisation energies were on average 0.4 eV off in HSE06 and 0.8 in r²SCAN, and up to 1.1 and 1.7 too low (MgO), and seven faces' affinities 0.3 and 0.4 eV off on average, and up to 0.9 and 1.2; the surface energy is untested."}, "notes": ["The band edges are the crystal's own, and leave out the face's states in the gap, which either side may hold.", "The cut isn't flat, but goes round some atoms.", "The cut breaks 25.3 Ba–O (2.84 to 2.98 Å), 5.6 Zr–O (2.08 to 2.14 Å) and 1.4 Ti–O (2.08 Å) bonds per nm², for the two new faces together.", "The slab's two sides differ, so its energy and stress are their means, and any pair of numbers is in the order of the terminations.", "The slab is bare and stoichiometric. A learned potential (PET-OMat) chose its cut and starting positions, from which r²SCAN relaxed it, with its middle held. A reconstruction may have been missed.", "The remaining notes are on the crystal's structure and ground state.", "The gap in r²SCAN is typically 20 to 30% too narrow, by our tests."], "caution": "Some of these results are doubtful; see the notes after them.", "values": {"mean_surface_energy_J_per_m2": 1.27, "ionisation_energy_eV": [4.46, 6.29], "electron_affinity_eV": [2.22, 4.05], "ionisation_energy_hse06_eV": [5.15, 6.96], "electron_affinity_hse06_eV": [1.82, 3.63], "filled_surface_states_above_valence_top_eV": 0.9, "mean_tensile_surface_stress_averaged_over_directions_N_per_m": 1.2, "outer_atoms_move_out_from_slab_middle_A": [{"O": -0.15}, {"O": -0.41}]}, "structure": {"cell": {"a": 4.165, "c": 16.566}, "sites": [["Ba", "2g", 0, 0, 0.1278], ["Ba", "2g", 0, 0, 0.3831], ["Zr", "1c", 0.5, 0.5, 0], ["Zr", "2h", 0.5, 0.5, 0.2546], ["Ti", "1d", 0.5, 0.5, 0.5], ["O", "2e", 0, 0.5, 0.5], ["O", "2f", 0, 0.5, 0], ["O", "2h", 0.5, 0.5, 0.1276], ["O", "2h", 0.5, 0.5, 0.3836], ["O", "4i", 0, 0.5, 0.2544]], "relaxed_in": "r²SCAN", "starting_structure": "a calculated one from the Materials Project", "slab": {"atoms": 100, "thickness_A": 20.2, "surface_cell": {"a": 4.16, "b": 17.08, "gamma": 90.0}}}, "ground_state": {"method": "r²SCAN", "program": "dft", "energy_above_hull_meV_per_atom": 12, "magnetic_order": "none"}, "notes_on_the_results": {"notes": ["Relaxed in a learned potential, the crystal itself gains a little by distorting, which may have lowered this surface energy by up to 0.07 J/m².", "Another cut of this face gives 1.13 J/m², as the mean of its two sides.", "Another cut of this face gives 1.19 J/m², as the mean of its two sides."]}, "run_times": {"this_property": ["The learned potential PET-OMat, first guess at the structure, which DFT may not use (20 atoms): 13 s on 4 vCPUs (AMD EPYC).", "The learned potential PET-OMat, screening and relaxations of candidate slabs, 3 runs (at most 128 atoms): from 47 s (1 face) to 5.6 min (14 faces) on 16 vCPUs, summing to 8.8 min.", "r²SCAN single point, 9 runs: from 9 s (20 atoms, 9 k-points, cell with vacuum) to 44 s (60 atoms, 3 k-points, cell with vacuum) on 4 vCPUs (AMD EPYC), summing to 3.5 min.", "r²SCAN single point, 15 runs: from 14 s (40 atoms, 36 k-points) to 4.8 min (200 atoms, 6 k-points, cell with vacuum) on 16 vCPUs, summing to 30 min.", "r²SCAN relaxation in a fixed cell (20 atoms, 16 k-points, cell with vacuum, 5 steps): 24 s on 4 vCPUs (AMD EPYC).", "r²SCAN relaxation in a fixed cell, 9 runs (cell with vacuum): from 25 s (60 atoms, 4 k-points, 5 steps) to 4.0 min (200 atoms, 2 k-points, 9 steps) on 16 vCPUs (AMD EPYC), summing to 14 min.", "r²SCAN single point with band energies, 5 runs (cell with vacuum): from 29 s (40 atoms, 25 k-points, bands at 23 k-points) to 13 min (200 atoms, 6 k-points, bands at 17 k-points) on 16 vCPUs (AMD EPYC), summing to 31 min.", "r²SCAN single point with band energies (20 atoms, 36 k-points, bands at 1 k-point): 10 s on 4 vCPUs (AMD EPYC).", "HSE06 single point with band energies (20 atoms, 36 k-points, bands at 2 k-points): 28 s on 16 vCPUs (AMD EPYC).", "HSE06 single point, 3 runs (cell with vacuum): from 68 s (20 atoms, 9 k-points) to 16 min (60 atoms, 3 k-points) on 16 vCPUs (AMD EPYC), summing to 28 min.", "HSE06 single point, 2 runs (120 atoms, 2 k-points, cell with vacuum): 35 to 45 min each on 32 vCPUs (Intel Xeon).", "Together these used 73 vCPU-hours.", "These runs were for 5 cuts of its faces together."]}}